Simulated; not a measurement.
{"material": "amorphous SiO₂/largely crystalline HfO₂ with an oxide layer of 75% Dy and 25% B", "family": "dipole layers between amorphous silica and largely crystalline hafnia", "design": {"dopant": "Dy", "codopant": "B", "share": 25}, "added_cations_1e14_per_cm2": {"B": 1.81, "Dy": 5.44}, "method": "Learned potentials made this structure. NEP89 quenched the two films, and PET-MAD relaxed them, and then, with every mass set to 25 u, melted the middle of the stack at 5000 K, held it at 3200 K for 4.5 ps, cooled it to 1400 K in 9 ps and then to 100 K, and relaxed it. r²SCAN in our DFT code at 500 eV (PAW, Γ point, dipole correction) then relaxed it for up to 12 steps, towards 0.12 eV/Å. Atoms tagged 0 stayed where the potentials put them, and those tagged 2 moved as one body. The undoped stacks' and crystalline oxides' values were calculated beforehand in our DFT code, with the same PAW files. A threshold shift is the vacuum step of a blank, which is the same stack with a layer of HfO₂, less this stack's. The learned potential is poor for open 4f shells, so it melted Y in place of Dy, and only the DFT relaxation tells the two apart. There Dy is trivalent, with its 4f electrons held in the core, so their levels are left out of the gap.", "check_against_measurements": "This method missed its check: for six elements, differences between mean shifts were 0.32 V off, where 0.25 was allowed and predicting no change gives 0.44. That supports a large change's direction, and not its size. The other quantities are unchecked. No measured shift was compared for B. Measured with Dy alone, in other stacks: about −0.25 V from a 1 nm cap, of which an unknown share reached the interface (Van Elshocht et al., Journal of Vacuum Science and Technology B 27, 209, 2009).", "limits": "There is no silicon channel, gate metal or fixed charge, and the layer was put at the interface by hand. The potentials have no explicit long-range electrostatics. PET-MAD's energies favour large dipoles more than r²SCAN's do, so it probably exaggerates differences between layers. The slab's free faces can set its gap. The melt's height is fixed by an assumed volume for each oxide, which the added thickness mostly repeats.", "note": "This is one small glass. Its step scatters from glass to glass by 0.6 to 1.2 V, depending on the layer, so only the mean of many is a prediction. A state's shares are as our DFT code divides it among the atoms, and another division would give other shares.", "caution": "Some of these results are doubtful; see the notes after them.", "zero_of_the_shifts": "The blank only adds HfO₂ to HfO₂, which should shift nothing, yet its vacuum step lies 0.26 ± 0.05 V from that of the stack with no layer, for an unknown cause. So the zero of these shifts is unsure by about that much, and those from the blank were mostly more negative than the measured ones. This layer's mean shift is negative from the blank and positive from the stack with no layer, so the calculation doesn't show which way it moves a threshold.", "threshold_shift_of_all_cells_V": {"mean": -0.259, "standard_error": 0.069, "cells": 128, "mean_from_the_stack_with_no_layer": 0.006}, "r2SCAN": {"vacuum_step_hafnia_less_silica_eV": -1.522, "slab_gap_eV": 3.77, "highest_filled_state_shares": {"Si": 0.03, "O": 0.95, "Hf": 0.0, "Dy": 0.02, "B": 0.0}, "lowest_empty_state_shares": {"Si": 0.0, "O": 0.42, "Hf": 0.58, "Dy": 0.0, "B": 0.0}, "threshold_shift_V": -0.5, "largest_force_left_eV_per_angstrom": 0.08, "dopants": {"B": {"effective_coordination_number": 2.97, "oxygen_bond_angstrom": 1.379, "share_of_its_oxygens_on_Si": 0.0, "share_of_its_oxygens_on_Hf": 0.83}, "Dy": {"effective_coordination_number": 5.39, "oxygen_bond_angstrom": 2.275, "share_of_its_oxygens_on_Si": 0.58, "share_of_its_oxygens_on_Hf": 0.42}}, "Si_O_Si_bridges": 43, "oxygens_on_one_Si": 10, "O_O_bonds": 0}, "structure_from_the_learned_potentials": {"cell_angstrom": [10.5, 10.5, 29.0], "elements": "Si O Si O Si O Si Si O O O Si O Si O O O Si O O O O Si O Si O O O O Si O O O O O O Si Si Si Si Si O O O O O Si O O O O O O O O O Si O O O Si Si O O O Si O Si O O Si Si O O Hf Hf O O Hf O Hf O O O O Hf Hf O Hf O Hf O O Hf O O O O O Hf O Hf O O O O Hf O O O O Hf O O Hf O O Hf Hf O O Hf O Hf Hf O Hf O O O Hf O O O Hf O O O O O O Hf Hf O O O O O Dy B O O Dy Dy O O Dy O O Dy Dy O O B", "tags": "01010000111111011111110110011001001011101000011110000010000101001101001012122112212112211222111221112121111122121111221112221212122122122212122211111111111111111111", "positions_angstrom": [[3.743, 9.258, 7.235], [4.684, 3.857, 10.791], [0.996, 9.025, 6.393], [5.361, 1.175, 10.793], [5.669, 6.847, 7.401], [3.729, 0.395, 7.448], [1.188, 6.043, 6.074], [9.689, 3.949, 5.842], [10.182, 8.847, 12.0], [6.76, 8.618, 14.884], [8.24, 4.158, 12.567], [8.733, 1.249, 9.329], [1.588, 7.943, 13.452], [0.671, 4.87, 11.403], [6.398, 7.084, 8.826], [8.898, 1.795, 13.189], [3.418, 3.794, 13.173], [7.139, 5.404, 12.34], [0.056, 4.651, 9.935], [8.904, 10.404, 10.223], [4.163, 6.108, 12.267], [0.191, 3.53, 12.166], [3.985, 4.706, 6.195], [9.785, 7.842, 14.374], [5.063, 0.299, 12.17], [5.349, 4.508, 5.269], [6.988, 3.467, 7.103], [8.853, 2.415, 10.491], [3.457, 10.409, 11.97], [10.188, 5.199, 8.508], [9.614, 4.097, 7.47], [7.939, 9.55, 12.628], [8.946, 6.193, 8.792], [3.477, 3.138, 6.434], [2.229, 4.964, 11.122], [4.702, 2.614, 8.515], [3.647, 4.602, 11.824], [8.773, 9.206, 11.254], [4.453, 2.401, 10.118], [4.295, 1.884, 7.131], [9.208, 2.897, 12.039], [2.595, 9.152, 6.086], [4.532, 5.652, 7.446], [8.241, 4.316, 5.137], [0.747, 9.041, 8.004], [2.912, 2.043, 10.512], [0.099, 7.566, 12.982], [8.154, 7.967, 10.493], [1.789, 7.894, 10.552], [8.18, 1.117, 6.099], [0.695, 7.567, 5.727], [9.844, 1.242, 8.108], [0.072, 10.287, 5.905], [0.232, 5.026, 5.256], [1.682, 10.406, 9.942], [2.716, 5.594, 5.67], [6.854, 4.629, 5.952], [5.634, 1.477, 6.318], [7.288, 1.22, 8.51], [6.034, 4.692, 13.249], [9.772, 1.103, 6.457], [2.2, 0.759, 11.203], [5.046, 8.304, 6.898], [3.22, 8.6, 8.628], [7.188, 5.547, 10.733], [7.691, 6.662, 9.675], [6.85, 6.189, 6.461], [1.765, 8.906, 9.318], [0.929, 5.877, 7.685], [10.278, 2.436, 5.658], [6.823, 8.518, 13.274], [7.044, 1.832, 7.014], [6.96, 8.717, 19.888], [3.104, 3.041, 21.85], [5.335, 10.01, 19.356], [1.856, 6.533, 23.437], [5.959, 4.788, 23.86], [1.918, 2.852, 16.051], [3.69, 2.919, 19.296], [0.709, 4.784, 23.863], [1.856, 3.035, 23.436], [4.818, 1.47, 20.286], [8.354, 3.035, 21.851], [7.07, 0.75, 19.544], [1.688, 2.998, 18.84], [9.768, 8.283, 22.332], [7.106, 3.036, 23.437], [4.107, 4.744, 20.241], [6.808, 2.758, 20.075], [0.711, 8.284, 23.857], [4.518, 8.287, 22.332], [5.633, 10.037, 22.047], [3.419, 1.056, 18.184], [5.832, 4.596, 17.161], [5.71, 6.238, 15.97], [0.711, 1.286, 23.86], [8.353, 6.539, 21.85], [5.641, 9.528, 17.517], [5.578, 6.32, 18.586], [5.042, 8.067, 16.247], [3.152, 4.789, 23.809], [7.078, 6.613, 19.89], [0.382, 6.532, 22.047], [3.887, 7.928, 14.665], [4.336, 8.31, 20.114], [0.086, 7.503, 17.182], [8.596, 9.977, 19.795], [8.354, 6.656, 18.373], [0.384, 3.036, 22.046], [3.102, 10.035, 21.849], [9.727, 1.235, 20.246], [9.768, 4.784, 22.334], [3.432, 7.662, 17.416], [3.682, 4.498, 17.708], [1.887, 1.149, 16.93], [9.82, 8.263, 20.158], [8.403, 1.289, 23.808], [1.855, 10.034, 23.434], [10.3, 6.67, 19.006], [5.337, 3.587, 15.566], [7.83, 4.238, 16.675], [9.769, 1.286, 22.333], [5.96, 1.286, 23.862], [7.104, 6.536, 23.436], [10.328, 3.028, 19.507], [3.153, 8.286, 23.807], [3.644, 6.542, 19.261], [3.152, 1.288, 23.802], [9.992, 4.862, 20.21], [8.4, 4.787, 23.805], [4.518, 4.787, 22.333], [5.641, 3.076, 18.522], [8.404, 8.286, 23.809], [8.352, 10.037, 21.851], [1.759, 4.543, 17.063], [5.632, 3.036, 22.048], [3.103, 6.536, 21.85], [5.961, 8.289, 23.859], [8.984, 9.776, 17.841], [0.38, 10.035, 22.047], [9.245, 10.485, 15.707], [4.52, 1.286, 22.331], [7.106, 10.036, 23.438], [5.632, 6.538, 22.045], [10.122, 4.27, 17.603], [1.707, 5.981, 18.79], [5.61, 1.13, 13.397], [1.101, 0.935, 12.319], [10.361, 0.113, 13.799], [9.565, 0.22, 17.004], [2.127, 5.71, 15.563], [1.566, 10.222, 15.586], [4.155, 5.306, 14.49], [3.297, 8.05, 12.163], [10.43, 1.156, 17.526], [8.444, 3.06, 18.653], [8.689, 8.164, 16.267], [7.212, 6.967, 12.887], [6.989, 4.705, 20.29], [6.716, 2.807, 14.085], [1.826, 7.918, 15.745], [0.007, 6.149, 12.209], [5.505, 9.149, 12.402], [8.765, 3.904, 17.573]]}, "structure_after_r2SCAN": {"cell_angstrom": [10.5, 10.5, 29.0], "elements": "Si O Si O Si O Si Si O O O Si O Si O O O Si O O O O Si O Si O O O O Si O O O O O O Si Si Si Si Si O O O O O Si O O O O O O O O O Si O O O Si Si O O O Si O Si O O Si Si O O Hf Hf O O Hf O Hf O O O O Hf Hf O Hf O Hf O O Hf O O O O O Hf O Hf O O O O Hf O O O O Hf O O Hf O O Hf Hf O O Hf O Hf Hf O Hf O O O Hf O O O Hf O O O O O O Hf Hf O O O O O Dy B O O Dy Dy O O Dy O O Dy Dy O O B", "tags": "01010000111111011111110110011001001011101000011110000010000101001101001012122112212112211222111221112121111122121111221112221212122122122212122211111111111111111111", "positions_angstrom": [[3.743, 9.258, 7.235], [4.725, 3.838, 10.707], [0.996, 9.025, 6.393], [5.393, 1.141, 10.759], [5.669, 6.847, 7.401], [3.729, 0.395, 7.448], [1.188, 6.043, 6.074], [9.689, 3.949, 5.842], [10.216, 8.796, 11.853], [6.75, 8.525, 14.783], [8.317, 4.147, 12.538], [8.731, 1.244, 9.315], [1.619, 7.852, 13.322], [0.706, 4.804, 11.327], [6.398, 7.084, 8.826], [8.922, 1.761, 13.132], [3.345, 3.748, 12.997], [7.151, 5.32, 12.287], [0.034, 4.562, 9.894], [8.885, 10.379, 10.179], [4.186, 6.052, 12.15], [0.256, 3.478, 12.126], [3.985, 4.706, 6.195], [9.796, 7.803, 14.198], [5.112, 0.273, 12.141], [5.349, 4.508, 5.269], [6.988, 3.467, 7.103], [8.87, 2.397, 10.472], [3.501, 10.39, 11.971], [10.188, 5.199, 8.508], [9.614, 4.097, 7.47], [8.001, 9.481, 12.595], [8.946, 6.193, 8.792], [3.477, 3.138, 6.434], [2.242, 4.944, 10.946], [4.702, 2.614, 8.515], [3.642, 4.573, 11.677], [8.779, 9.163, 11.18], [4.478, 2.362, 10.104], [4.295, 1.884, 7.131], [9.259, 2.874, 12.01], [2.595, 9.152, 6.086], [4.532, 5.652, 7.446], [8.241, 4.316, 5.137], [0.747, 9.041, 8.004], [2.942, 2.004, 10.509], [0.139, 7.513, 12.826], [8.105, 7.929, 10.482], [1.794, 7.842, 10.515], [8.18, 1.117, 6.099], [0.695, 7.567, 5.727], [9.844, 1.242, 8.108], [0.072, 10.287, 5.905], [0.232, 5.026, 5.256], [1.697, 10.374, 9.961], [2.716, 5.594, 5.67], [6.854, 4.629, 5.952], [5.634, 1.477, 6.318], [7.288, 1.22, 8.51], [6.052, 4.556, 13.154], [9.772, 1.103, 6.457], [2.229, 0.73, 11.218], [5.046, 8.304, 6.898], [3.22, 8.6, 8.628], [7.19, 5.469, 10.682], [7.677, 6.618, 9.662], [6.85, 6.189, 6.461], [1.763, 8.888, 9.314], [0.929, 5.877, 7.685], [10.278, 2.436, 5.658], [6.844, 8.452, 13.179], [7.044, 1.832, 7.014], [7.017, 8.433, 19.641], [3.113, 2.736, 21.54], [5.412, 9.698, 19.186], [1.864, 6.228, 23.126], [5.968, 4.482, 23.55], [1.82, 2.74, 15.698], [3.653, 2.64, 18.956], [0.718, 4.479, 23.552], [1.865, 2.73, 23.126], [4.787, 1.158, 19.958], [8.363, 2.729, 21.54], [7.123, 0.476, 19.276], [1.645, 2.779, 18.481], [9.776, 7.978, 22.022], [7.115, 2.73, 23.126], [4.112, 4.444, 19.95], [6.772, 2.473, 19.751], [0.72, 7.979, 23.546], [4.527, 7.982, 22.022], [5.642, 9.732, 21.736], [3.361, 0.941, 17.775], [5.815, 4.394, 16.933], [5.786, 6.075, 15.769], [0.72, 0.98, 23.549], [8.362, 6.233, 21.539], [5.678, 9.302, 17.34], [5.542, 6.07, 18.341], [5.047, 7.868, 16.076], [3.161, 4.484, 23.498], [7.033, 6.329, 19.634], [0.39, 6.227, 21.736], [3.899, 7.805, 14.494], [4.376, 7.999, 19.859], [0.051, 7.178, 16.922], [8.645, 9.695, 19.51], [8.284, 6.358, 18.084], [0.392, 2.73, 21.736], [3.111, 9.73, 21.538], [9.759, 0.933, 19.93], [9.777, 4.478, 22.023], [3.408, 7.432, 17.203], [3.641, 4.344, 17.437], [1.793, 1.07, 16.62], [9.821, 7.955, 19.864], [8.412, 0.984, 23.498], [1.863, 9.729, 23.123], [10.24, 6.348, 18.732], [5.213, 3.461, 15.371], [7.772, 3.812, 16.224], [9.777, 0.981, 22.022], [5.969, 0.98, 23.551], [7.113, 6.231, 23.125], [10.27, 2.708, 19.109], [3.162, 7.98, 23.496], [3.596, 6.238, 19.006], [3.161, 0.982, 23.491], [9.964, 4.53, 19.885], [8.409, 4.482, 23.494], [4.527, 4.482, 22.023], [5.6, 2.807, 18.216], [8.412, 7.981, 23.498], [8.361, 9.732, 21.54], [1.702, 4.391, 16.76], [5.641, 2.731, 21.737], [3.112, 6.231, 21.539], [5.97, 7.983, 23.549], [9.184, 9.544, 17.595], [0.388, 9.729, 21.736], [9.041, 10.435, 15.51], [4.529, 0.98, 22.02], [7.115, 9.731, 23.127], [5.641, 6.232, 21.735], [10.037, 4.026, 17.239], [1.66, 5.722, 18.55], [5.697, 1.066, 13.368], [1.122, 0.893, 12.325], [10.261, -0.01, 13.666], [9.513, 0.108, 16.755], [2.092, 5.593, 15.311], [1.378, 10.071, 15.388], [4.135, 5.186, 14.326], [3.357, 8.011, 12.085], [10.323, 1.115, 17.253], [8.363, 2.807, 18.297], [8.673, 7.985, 16.059], [7.201, 6.888, 12.828], [6.988, 4.412, 19.981], [6.839, 2.743, 14.091], [1.806, 7.78, 15.592], [0.014, 6.087, 12.094], [5.557, 9.11, 12.306], [8.708, 3.592, 17.179]]}, "notes_on_the_results": {"known_limit": "Where our DFT code holds a lanthanide's 4f shell in the core, it uses pslibrary's PAW files with an added f projector. That projector was set by agreement with VASP, so a repeat in VASP isn't wholly independent. "}, "run_times": ["melt and quench of 2 cells with the learned potential PET-MAD, 64 runs (164 atoms): 3,274 to 5,510 s each on 4 vCPUs (AMD EPYC).", "r²SCAN relaxation in our DFT code, 128 runs (164 atoms): 138 to 979 s each on 16 vCPUs (AMD EPYC, Intel Xeon).", "HSE06 single point in our DFT code, 4 runs (164 atoms): 504 to 807 s each on 16 vCPUs (AMD EPYC)."]}